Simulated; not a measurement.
{"series": "On surfaces of Al₂O₃ that end in a halide, a metal atom takes 1 HCOO in exchange for the surface's halide", "what_changes": "the face or the site", "about": "These values are gathered from the members' own records, and the series may have further members that aren't given here. A pair of members is compared in the methods that have both. The methods disagree on it if two put it in opposite orders, each by more than any stated margin, and it's otherwise too close to tell if one is within that margin. Signs are counted likewise. A percentage is null where the mean size is within the margin. Agreement between methods doesn't show that they're right.", "quantities": [{"quantity": "the energy to take up the last ligand from its acid, in eV", "methods_and_checks": ["A model of a step in thermal atomic layer etching. Materials and reagents are varied systematically, so this pair needn't be a known or workable etch. Each value is the energy of its equation's right side less the left, so a large positive one is a very unfavourable step. What isn't in square brackets is a gas. Each gas is the one written molecule, though some would condense or form dimers, as those of Al and Ga do strongly. Plane-wave PAW DFT, with no zero-point terms. Learned potentials proposed the structures, r²SCAN+rVV10 converged them, and any other method is a single point on those. RPBE has no dispersion term, so can put a state that dispersion binds, as it does a large adsorbed molecule, far too high. This sort missed our check against the temperatures at which chlorosilanes and TiCl₄ begin to etch fluoride powders, which tests only an order. Over 17 cases, the energy of an atom's whole removal from one flat face in r²SCAN+rVV10 put 28 of 38 like pairs (74%) in the measured order, where the mark was 75% and chance gives 50%. Those cases rest on seven slabs, and no other ligand or sort of surface was tested. With two or more ligands on the atom, one search alone can miss a far lower form. "], "members": [{"member": "amorphous Al₂O₃ with 7.2 F per nm²", "note": "[surface] + HCOOH → [Al with 1 HCOO] + HF. With 1 HCOO, the Al atom has moved 2.7 Å from its site. The whole face can rebuild to a lower form. Its own record lists a doubt.", "r²SCAN+rVV10": -0.59, "HSE06-D3(BJ)": -0.55, "rev-vdW-DF2": -0.6, "RPBE": -0.41, "ωB97M-V": -0.71}, {"member": "fluorinated α-Al₂O₃(0001), with 10.2 F per nm²", "note": "[surface] + HCOOH → [Al with 1 HCOO] + HF. It starts from a rebuilt surface, 0.97 eV below the prepared one in r²SCAN+rVV10, in which the Al atom has moved 5.5 Å and has 3 F and 3 O as neighbours. Its own record lists a doubt.", "r²SCAN+rVV10": -0.94, "HSE06-D3(BJ)": -1.01, "rev-vdW-DF2": -0.85, "RPBE": -0.64, "ωB97M-V": -0.96}, {"member": "fluorinated α-Al₂O₃(0001), with 15.3 F per nm²", "note": "[surface] + HCOOH → [Al with 1 HCOO] + HF. Its own record lists a doubt.", "r²SCAN+rVV10": 0.62, "HSE06-D3(BJ)": 0.54, "rev-vdW-DF2": 0.61, "RPBE": 0.95, "ωB97M-V": 0.54}], "agreement": {"margin": 0.03, "all methods but RPBE": {"on_each_member's_sign": {"agree": 3, "disagree": 0}, "on_each_pair's_order": {"agree": 3, "disagree": 0}}, "all methods": {"on_each_member's_sign": {"agree": 3, "disagree": 0}, "on_each_pair's_order": {"agree": 3, "disagree": 0}}, "HSE06-D3(BJ) against r²SCAN+rVV10": {"on_each_member's_sign": {"agree": 3, "disagree": 0}, "on_each_pair's_order": {"agree": 3, "disagree": 0}, "mean_difference": -0.0367, "mean_absolute_difference_as_percent_of_the_mean_size": 8.8, "mean_absolute_difference_in_changes_between_members_as_percent_of_their_mean_size": 7.7}, "rev-vdW-DF2 against r²SCAN+rVV10": {"on_each_member's_sign": {"agree": 3, "disagree": 0}, "on_each_pair's_order": {"agree": 3, "disagree": 0}, "mean_difference": 0.0233, "mean_absolute_difference_as_percent_of_the_mean_size": 5.1, "mean_absolute_difference_in_changes_between_members_as_percent_of_their_mean_size": 6.4}, "ωB97M-V against r²SCAN+rVV10": {"on_each_member's_sign": {"agree": 3, "disagree": 0}, "on_each_pair's_order": {"agree": 3, "disagree": 0}, "mean_difference": -0.0733, "mean_absolute_difference_as_percent_of_the_mean_size": 10.2, "mean_absolute_difference_in_changes_between_members_as_percent_of_their_mean_size": 6.4}, "RPBE against r²SCAN+rVV10": {"on_each_member's_sign": {"agree": 3, "disagree": 0}, "on_each_pair's_order": {"agree": 3, "disagree": 0}, "mean_difference": 0.27, "mean_absolute_difference_as_percent_of_the_mean_size": 37.7, "mean_absolute_difference_in_changes_between_members_as_percent_of_their_mean_size": 9.6}}}, {"quantity": "the energy for the atom to leave with its ligands, in eV", "methods_and_checks": ["A model of a step in thermal atomic layer etching. Materials and reagents are varied systematically, so this pair needn't be a known or workable etch. Each value is the energy of its equation's right side less the left, so a large positive one is a very unfavourable step. What isn't in square brackets is a gas. Each gas is the one written molecule, though some would condense or form dimers, as those of Al and Ga do strongly. Plane-wave PAW DFT, with no zero-point terms. Learned potentials proposed the structures, r²SCAN+rVV10 converged them, and any other method is a single point on those. RPBE has no dispersion term, so can put a state that dispersion binds, as it does a large adsorbed molecule, far too high. This sort missed our check against the temperatures at which chlorosilanes and TiCl₄ begin to etch fluoride powders, which tests only an order. Over 17 cases, the energy of an atom's whole removal from one flat face in r²SCAN+rVV10 put 28 of 38 like pairs (74%) in the measured order, where the mark was 75% and chance gives 50%. Those cases rest on seven slabs, and no other ligand or sort of surface was tested. With two or more ligands on the atom, one search alone can miss a far lower form. "], "members": [{"member": "amorphous Al₂O₃ with 7.2 F per nm²", "note": "[Al with 1 HCOO] → [vacancy] + AlF₂(HCOO). With 1 HCOO, the Al atom has moved 2.7 Å from its site. The whole face can rebuild to a lower form. Its own record lists a doubt.", "r²SCAN+rVV10": 3.56, "HSE06-D3(BJ)": 3.42, "rev-vdW-DF2": 3.1, "RPBE": 1.99, "ωB97M-V": 3.53}, {"member": "fluorinated α-Al₂O₃(0001), with 10.2 F per nm²", "note": "[Al with 1 HCOO] → [vacancy] + AlF₂(HCOO). It starts from a rebuilt surface, 0.97 eV below the prepared one in r²SCAN+rVV10, in which the Al atom has moved 5.5 Å and has 3 F and 3 O as neighbours. Its own record lists a doubt.", "r²SCAN+rVV10": 5.04, "HSE06-D3(BJ)": 4.96, "rev-vdW-DF2": 4.47, "RPBE": 3.33, "ωB97M-V": 4.92}, {"member": "fluorinated α-Al₂O₃(0001), with 15.3 F per nm²", "note": "[Al with 1 HCOO] → [vacancy] + AlF₂(HCOO). Its own record lists a doubt.", "r²SCAN+rVV10": 3.88, "HSE06-D3(BJ)": 3.72, "rev-vdW-DF2": 3.13, "RPBE": 1.33, "ωB97M-V": 3.79}], "agreement": {"margin": 0.03, "all methods but RPBE": {"on_each_member's_sign": {"agree": 3, "disagree": 0}, "on_each_pair's_order": {"agree": 2, "disagree": 0, "too_close_to_tell": 1}}, "all methods": {"on_each_member's_sign": {"agree": 3, "disagree": 0}, "on_each_pair's_order": {"agree": 2, "disagree": 1}}, "HSE06-D3(BJ) against r²SCAN+rVV10": {"on_each_member's_sign": {"agree": 3, "disagree": 0}, "on_each_pair's_order": {"agree": 3, "disagree": 0}, "mean_difference": -0.127, "mean_absolute_difference_as_percent_of_the_mean_size": 3.0, "mean_absolute_difference_in_changes_between_members_as_percent_of_their_mean_size": 5.4}, "rev-vdW-DF2 against r²SCAN+rVV10": {"on_each_member's_sign": {"agree": 3, "disagree": 0}, "on_each_pair's_order": {"agree": 2, "disagree": 0, "too_close_to_tell": 1}, "mean_difference": -0.593, "mean_absolute_difference_as_percent_of_the_mean_size": 14.3, "mean_absolute_difference_in_changes_between_members_as_percent_of_their_mean_size": 19.6}, "ωB97M-V against r²SCAN+rVV10": {"on_each_member's_sign": {"agree": 3, "disagree": 0}, "on_each_pair's_order": {"agree": 3, "disagree": 0}, "mean_difference": -0.08, "mean_absolute_difference_as_percent_of_the_mean_size": 1.9, "mean_absolute_difference_in_changes_between_members_as_percent_of_their_mean_size": 6.1}, "RPBE against r²SCAN+rVV10": {"on_each_member's_sign": {"agree": 3, "disagree": 0}, "on_each_pair's_order": {"agree": 2, "disagree": 1}, "mean_difference": -1.94, "mean_absolute_difference_as_percent_of_the_mean_size": 46.7, "mean_absolute_difference_in_changes_between_members_as_percent_of_their_mean_size": 66.2}}}, {"quantity": "the energy of the whole removal from this site, in eV", "methods_and_checks": ["A model of a step in thermal atomic layer etching. Materials and reagents are varied systematically, so this pair needn't be a known or workable etch. Each value is the energy of its equation's right side less the left, so a large positive one is a very unfavourable step. What isn't in square brackets is a gas. Each gas is the one written molecule, though some would condense or form dimers, as those of Al and Ga do strongly. Plane-wave PAW DFT, with no zero-point terms. Learned potentials proposed the structures, r²SCAN+rVV10 converged them, and any other method is a single point on those. RPBE has no dispersion term, so can put a state that dispersion binds, as it does a large adsorbed molecule, far too high. This sort missed our check against the temperatures at which chlorosilanes and TiCl₄ begin to etch fluoride powders, which tests only an order. Over 17 cases, the energy of an atom's whole removal from one flat face in r²SCAN+rVV10 put 28 of 38 like pairs (74%) in the measured order, where the mark was 75% and chance gives 50%. Those cases rest on seven slabs, and no other ligand or sort of surface was tested. With two or more ligands on the atom, one search alone can miss a far lower form. "], "members": [{"member": "amorphous Al₂O₃ with 7.2 F per nm²", "note": "[surface] + HCOOH → [vacancy] + AlF₂(HCOO) + HF. The whole face can rebuild to a lower form. Its own record lists a doubt.", "r²SCAN+rVV10": 2.97, "HSE06-D3(BJ)": 2.87, "rev-vdW-DF2": 2.5, "RPBE": 1.58, "ωB97M-V": 2.82}, {"member": "fluorinated α-Al₂O₃(0001), with 10.2 F per nm²", "note": "[surface] + HCOOH → [vacancy] + AlF₂(HCOO) + HF. It starts from a rebuilt surface, 0.97 eV below the prepared one in r²SCAN+rVV10, in which the Al atom has moved 5.5 Å and has 3 F and 3 O as neighbours. Its own record lists a doubt.", "r²SCAN+rVV10": 4.1, "HSE06-D3(BJ)": 3.94, "rev-vdW-DF2": 3.63, "RPBE": 2.69, "ωB97M-V": 3.96}, {"member": "fluorinated α-Al₂O₃(0001), with 15.3 F per nm²", "note": "[surface] + HCOOH → [vacancy] + AlF₂(HCOO) + HF. Its own record lists a doubt.", "r²SCAN+rVV10": 4.5, "HSE06-D3(BJ)": 4.26, "rev-vdW-DF2": 3.75, "RPBE": 2.28, "ωB97M-V": 4.33}], "agreement": {"margin": 0.03, "all methods but RPBE": {"on_each_member's_sign": {"agree": 3, "disagree": 0}, "on_each_pair's_order": {"agree": 3, "disagree": 0}}, "all methods": {"on_each_member's_sign": {"agree": 3, "disagree": 0}, "on_each_pair's_order": {"agree": 2, "disagree": 1}}, "HSE06-D3(BJ) against r²SCAN+rVV10": {"on_each_member's_sign": {"agree": 3, "disagree": 0}, "on_each_pair's_order": {"agree": 3, "disagree": 0}, "mean_difference": -0.167, "mean_absolute_difference_as_percent_of_the_mean_size": 4.3, "mean_absolute_difference_in_changes_between_members_as_percent_of_their_mean_size": 9.2}, "rev-vdW-DF2 against r²SCAN+rVV10": {"on_each_member's_sign": {"agree": 3, "disagree": 0}, "on_each_pair's_order": {"agree": 3, "disagree": 0}, "mean_difference": -0.563, "mean_absolute_difference_as_percent_of_the_mean_size": 14.6, "mean_absolute_difference_in_changes_between_members_as_percent_of_their_mean_size": 18.3}, "ωB97M-V against r²SCAN+rVV10": {"on_each_member's_sign": {"agree": 3, "disagree": 0}, "on_each_pair's_order": {"agree": 3, "disagree": 0}, "mean_difference": -0.153, "mean_absolute_difference_as_percent_of_the_mean_size": 4.0, "mean_absolute_difference_in_changes_between_members_as_percent_of_their_mean_size": 2.0}, "RPBE against r²SCAN+rVV10": {"on_each_member's_sign": {"agree": 3, "disagree": 0}, "on_each_pair's_order": {"agree": 2, "disagree": 1}, "mean_difference": -1.67, "mean_absolute_difference_as_percent_of_the_mean_size": 43.4, "mean_absolute_difference_in_changes_between_members_as_percent_of_their_mean_size": 54.2}}}]}